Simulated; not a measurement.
{"formula": "Ba2NbN3", "space_group": "C2/c", "property": "band gap", "method": {"name": "HSE06, without phonons or spin–orbit coupling, but for the values that name the coupling", "program": "dft", "known_error": "In our tests on 150 semiconductors to which it gave 1 to 4 eV, HSE06 missed the measured gap by 0.3 eV on average, and was up to about 1 eV too narrow in ionic ones."}, "notes": ["HSE06's band edges were sought on its k-mesh, at points where the ground state's bands lie at or near their edges, and where its own levels pointed to a narrower gap. So a place that symmetry doesn't fix is usually taken from those bands, and is only rough.", "Coordinates of k are in the reciprocal axes of the conventional cell."], "structure": {"cell": {"a": 6.174, "b": 11.815, "c": 13.278, "beta": 91.49}, "sites": [["Ba", "8f", 0.2426, 0.1138, 0.4237], ["Ba", "8f", 0.2464, 0.1986, 0.8569], ["Nb", "8f", 0.2386, 0.498, 0.3338], ["N", "4e", 0, 0.0063, 0.25], ["N", "4e", 0, 0.567, 0.25], ["N", "8f", 0.1852, 0.3435, 0.3707], ["N", "8f", 0.223, 0.0895, 0.0495]], "relaxed_in": "r²SCAN", "starting_structure": "a calculated one from the Materials Project"}, "values": {"band_gap_eV": 2.93, "gap_type": "indirect, but nearly direct", "valence_top_at": "zone-boundary point k = (0, 1, 0)", "conduction_bottom_at": "near k = (0, 0.75, 0)", "least_direct_gap_eV": 2.95, "least_direct_gap_at": "near k = (0, 0.75, 0)", "band_gap_with_spin_orbit_eV": 2.93}, "ground_state": {"method": "r²SCAN", "program": "dft", "energy_above_hull_meV_per_atom": 0, "band_gap_eV": 2.32, "magnetic_order": "none"}, "notes_on_the_results": {"notes": ["At their nearest, the two edges' k-points lie 0.13 Å⁻¹ apart.", "Spin–orbit coupling doesn't change the gap in r²SCAN on this structure, and so is taken not to change HSE06's."]}, "run_times": {"this_property": ["HSE06 single point with band energies (24 atoms, 24 k-points, bands at 2 k-points): 23 s on 32 vCPUs (AMD EPYC).", "r²SCAN+SOC single point with band energies (24 atoms, 24 k-points, with a search for the band edges over many further k-points): 32 s on 16 vCPUs (AMD EPYC).", "Together these used 21 vCPU-minutes.", "Of these, the runs added for a study of the band edges with spin–orbit coupling (methods run: r²SCAN+SOC) used 8.5 vCPU-minutes.", "A calculation may also rest on runs that weren't added for it."]}}